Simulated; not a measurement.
{"formula": "Mo2Ru5GaB2", "space_group": "P4/mbm", "property": "plasma frequency and Fermi velocity", "method": {"name": "r²SCAN", "program": "The DFT code and BoltzTraP2 26.3.1", "known_error": "In our tests on 28 metals, its plasma frequencies missed the measured ones by 13% in the median and were mostly too high, most of all in the magnets Fe and FeSn, at 1.7 and 2.6 times the measured."}, "notes": ["BoltzTraP2 interpolated the bands from 230 irreducible k-points. The sums over the Fermi surface are at 300 K, without spin–orbit coupling. The plasma frequency is Drude's, unscreened. All electrons are taken to have one mean free path λ, which isn't calculated. Correlations that make electrons heavier are left out."], "caution": "Some of these results are doubtful; see the notes after them.", "values": {"plasma_frequency_eV": 3.21, "rms_fermi_velocity_1e5_m_per_s": 4.22, "resistivity_times_mean_free_path_1e-16_ohm_m2": 21.6, "lowest_plasma_frequency_eV": 1.28, "highest_plasma_frequency_eV": 5.26, "resistivity_times_mean_free_path_along_best_axis_1e-16_ohm_m2": 8.33, "resistivity_times_mean_free_path_along_worst_axis_1e-16_ohm_m2": 106}, "structure": {"cell": {"a": 9.259, "c": 2.891}, "sites": [["Mo", "4g", 0.1783, 0.6783, 0], ["Ru", "2c", 0, 0.5, 0.5], ["Ru", "8j", 0.0673, 0.2163, 0.5], ["Ga", "2a", 0, 0, 0], ["B", "4g", 0.3749, 0.8749, 0]], "relaxed_in": "r²SCAN", "starting_structure": "a calculated one from the Alexandria database"}, "ground_state": {"method": "r²SCAN", "program": "dft", "energy_above_hull_meV_per_atom": 0, "magnetic_order": "none"}, "notes_on_the_results": {"notes": ["The plasma frequency is 1.28 eV in the ab plane and 5.26 along c, with a root mean square of 3.21. On their own k-mesh, these sums have 0.27 states per eV and atom at the Fermi level.", "The resistivity times λ is 106 × 10⁻¹⁶ Ω m² in the ab plane and 8.33 along c, with a harmonic mean of 21.6.", "Its free electrons move almost only along one direction. Such a metal often opens a gap by a Peierls distortion, which needs a larger cell or less symmetry than the relaxation allows."]}, "run_times": {"this_property": ["r²SCAN single point with band energies, 5 runs (20 atoms, 162 k-points): from 7 s (bands at 45 k-points) to 64 s (bands at 320 k-points) on 16 vCPUs, summing to 2.5 min.", "BoltzTraP2, band interpolation and Boltzmann transport, 3 runs (20 atoms, 14 bands): from 3 s (45 irreducible k-points) to 5 s (230 irreducible k-points) on 4 vCPUs (AMD EPYC), summing to 11 s.", "Together these used 42 vCPU-minutes."]}}